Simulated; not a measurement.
{"formula": "Ba2Sr3Sb4", "space_group": "P2_1/c", "property": "surface energy and band edges", "of": {"face": "(1 0 0)", "termination": "Sb, with Ba at 0.76 Å beneath it as cut"}, "method": {"name": "r²SCAN+rVV10 on a slab, with HSE06 for the band edges that are marked so", "program": "dft", "known_error": "In our tests on ten faces, ionisation energies were on average 0.4 eV off in HSE06 and 0.8 in r²SCAN, and up to 1.1 and 1.7 too low (MgO), and seven faces' affinities 0.3 and 0.4 eV off on average, and up to 0.9 and 1.2; the surface energy is untested."}, "notes": ["The cut breaks 5.2 Ba–Sb (3.54 Å) and 5.2 Sr–Sb (3.34 Å) bonds per nm², besides 5.2 Ba–Sb (4.15 Å) and 5.2 Ba–Sr (3.88 Å) contacts, for the two new faces together.", "The slab is bare and stoichiometric. A learned potential (PET-OMat) chose its cut and starting positions, from which r²SCAN+rVV10 relaxed it, with its middle held. A reconstruction may have been missed.", "The values leave out spin–orbit coupling.", "The remaining notes are on the crystal's structure and ground state.", "Without spin–orbit coupling, a narrow gap in r²SCAN+rVV10 of a compound of Sb, Te, Hg or Tl can be too wide as well as too narrow."], "structure": {"cell": {"a": 9.361, "b": 8.828, "c": 8.778, "beta": 113.43}, "sites": [["Ba", "4e", 0.311, 0.182, 0.4521], ["Sr", "2a", 0, 0, 0], ["Sr", "4e", 0.2797, 0.6534, 0.2858], ["Sb", "4e", 0.0021, 0.1171, 0.6171], ["Sb", "4e", 0.3999, 0.5369, 0.6772]], "relaxed_in": "r²SCAN+rVV10", "starting_structure": "a guess, made by putting other elements into another crystal's structure, and relaxing or resizing it with learned potentials", "slab": {"atoms": 54, "thickness_A": 25.8, "surface_cell": {"a": 8.78, "b": 8.83, "gamma": 90.0}}}, "values": {"surface_energy_J_per_m2": 0.67, "ionisation_energy_eV": 4.54, "electron_affinity_eV": 4.03, "ionisation_energy_hse06_eV": 4.62, "electron_affinity_hse06_eV": 3.84, "gap_at_face_eV": 0.51, "tensile_surface_stress_averaged_over_directions_N_per_m": 0.2, "outer_atoms_move_out_from_slab_middle_A": {"Sb": -0.12}}, "ground_state": {"method": "r²SCAN+rVV10", "program": "dft", "energy_above_hull_meV_per_atom": 0, "magnetic_order": "none"}, "run_times": {"this_property": ["The learned potential PET-OMat, first guess at the structure, which DFT may not use (18 atoms): 8 s on 4 vCPUs (Intel Xeon).", "The learned potential PET-OMat, screening and relaxations of candidate slabs, 3 runs (at most 128 atoms): from 38 s (1 face) to 3.8 min (15 faces) on 16 vCPUs, summing to 6.7 min.", "r²SCAN+rVV10 relaxation in a fixed cell, 9 runs (cell with vacuum): from 45 s (36 atoms, 9 k-points, 4 steps) to 5.9 min (54 atoms, 20 k-points, 7 steps) on 16 vCPUs (Intel Xeon), summing to 26 min.", "r²SCAN+rVV10 single point, 16 runs: from 12 s (36 atoms, 4 k-points, cell with vacuum) to 6.4 min (54 atoms, 42 k-points, cell with vacuum) on 16 vCPUs, summing to 33 min.", "r²SCAN+rVV10 single point with band energies, 5 runs: from 11 s (18 atoms, 3×3×3 k-mesh, bands at 1 k-point) to 5.9 min (54 atoms, 12 k-points, bands at 17 k-points, cell with vacuum) on 16 vCPUs, summing to 12 min.", "HSE06 single point with band energies (18 atoms, 3×3×3 k-mesh, bands at 8 k-points): 57 s on 32 vCPUs (Intel Xeon).", "HSE06 single point, 2 runs (36 atoms, 4 k-points, cell with vacuum): 1.8 to 2.1 min each on 16 vCPUs (Intel Xeon).", "Together these used 22 vCPU-hours.", "These runs were for 4 cuts of its faces together."]}}